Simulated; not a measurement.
{"formula": "C8H12CoN2O4S", "space_group": "Pmc2_1", "property": "surface energy and band edges", "of": {"face": "(1 1 0)", "termination": "3 H (out of H3NO), with C2H at 0.75 Å, NO (out of H3NO) at 0.97 Å and CoH2 at 1.17 Å beneath it as cut"}, "method": {"name": "r²SCAN+rVV10 on a slab", "program": "dft"}, "notes": ["The cut isn't flat, but goes round some atoms.", "The cut breaks 1.8 Co–O (2.05 Å) and 1.8 N–Co (2.08 Å) bonds per nm², besides 3.5 H···O (2.06 to 2.30 Å) hydrogen bonds, for the two new faces together.", "The slab is bare and stoichiometric. A learned potential (PET-OMat) chose its cut and starting positions, from which r²SCAN+rVV10 relaxed it.", "The remaining notes are on the crystal's structure and ground state.", "Without a U, the gap in r²SCAN+rVV10 of a compound with moments on an open d shell can be several times too narrow.", "r²SCAN+rVV10 can choose the wrong magnetic order, or give one to a crystal that really has none."], "caution": "Some of these results are doubtful; see the notes after them.", "values": {"surface_energy_J_per_m2": null, "ionisation_energy_eV": null, "electron_affinity_eV": null}, "structure": {"cell": {"a": 10.743, "b": 4.759, "c": 9.691}, "sites": [["N", "4c", 0.3452, 0.045, 0], ["H", "2a", 0, 0.1376, 0.359], ["H", "2a", 0, 0.3933, 0.7125], ["H", "4c", 0.1997, 0.4199, 0.127], ["H", "4c", 0.215, 0.219, 0.4065], ["H", "4c", 0.2448, 0.0963, 0.8196], ["H", "4c", 0.335, 0.0146, 0.6002], ["H", "4c", 0.3685, 0.2528, 0.0042], ["Co", "2b", 0.5, 0.151, 0.4141], ["C", "2a", 0, -0.0292, 0.4356], ["C", "2a", 0, 0.4443, 0.1338], ["C", "4c", 0.1133, 0.131, 0.9839], ["C", "4c", 0.1129, 0.3405, 0.0846], ["C", "4c", 0.2295, 0.0059, 0.9221], ["O", "2b", 0.5, 0.106, 0.7448], ["O", "2b", 0.5, 0.4644, 0.5735], ["O", "4c", 0.3892, 0.4549, 0.2903], ["S", "2b", 0.5, 0.4148, 0.7249]], "relaxed_in": "r²SCAN+rVV10", "starting_structure": "a measured one from the Crystallography Open Database", "slab": {"atoms": 168, "thickness_A": 13.1, "surface_cell": {"a": 9.69, "b": 11.75, "gamma": 90.0}}}, "ground_state": {"method": "r²SCAN+rVV10", "program": "dft", "energy_above_hull_meV_per_atom": 163, "magnetic_order": "ferromagnetic", "kind_of_order_is_decided_in_this_method": false}, "notes_on_the_results": {"notes": ["Those differ slightly, which adds to the error of any difference between the runs, and can by itself fail a check.", "More than 3.5 Å below the face, neighbouring atoms move 0.6 Å against each other as the slab relaxes, so it may no longer be a piece of this crystal. So its figures are unreliable, and none is given as a value.", "The remaining notes are on the crystal's structure and ground state.", "The magnetic order is undecided, since the lowest states are too close to rank with confidence."], "on_the_method": {"known_error": "None applies, since it gives no value."}}, "run_times": {"this_property": ["The learned potential PET-OMat, first guess at the structure, which DFT may not use (56 atoms): 18 s on 4 vCPUs (AMD EPYC).", "The learned potential PET-OMat, screening and relaxations of candidate slabs, 7 runs: from 10 s (at most 96 atoms) to 35 min (at most 200 atoms, 9 faces) on 16 vCPUs, summing to 62 min.", "r²SCAN+rVV10 relaxation in a fixed cell, 7 runs (spin-polarised, cell with vacuum): from 59 s (56 atoms, 8 k-points, 9 steps) to 11 min (280 atoms, 4 k-points, 17 steps) on 16 vCPUs (AMD EPYC), summing to 34 min.", "r²SCAN+rVV10 single point, 14 runs (spin-polarised): from 28 s (56 atoms, 45 k-points) to 6.7 min (56 atoms, 576 k-points) on 16 vCPUs (AMD EPYC), summing to 30 min.", "r²SCAN+rVV10 single point (280 atoms, 36 k-points, spin-polarised, cell with vacuum): 19 min on 32 vCPUs (Intel Xeon).", "r²SCAN+rVV10 single point with band energies, 4 runs (spin-polarised): from 23 s (56 atoms, 20 k-points, bands at 1 k-point) to 11 min (280 atoms, 6 k-points, bands at 12 k-points, cell with vacuum) on 16 vCPUs (AMD EPYC), summing to 21 min.", "HSE06 single point, 2 runs (56 atoms, spin-polarised): 2.0 min (20 k-points) and 2.7 min (6 k-points, cell with vacuum) on 16 vCPUs (AMD EPYC).", "r²SCAN+rVV10 single point, with its SCF unconverged (280 atoms, 4 k-points, spin-polarised, cell with vacuum): 30 min on 32 vCPUs (AMD EPYC).", "r²SCAN+rVV10 single point (280 atoms, 4 k-points, spin-polarised, cell with vacuum): 2.2 h on 32 vCPUs (AMD EPYC).", "Together these used 138 vCPU-hours.", "These runs were for 5 cuts of its faces together."]}}